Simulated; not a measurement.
{"formula": "C12H16CoN6O2S2", "space_group": "P-1", "property": "refractive index and optical absorption", "method": {"name": "r²SCAN+rVV10 by independent particles, moved to HSE06's gap, without excitons, local fields, phonons or spin–orbit coupling", "program": "dft", "known_error": "We have no test on magnets, and in our tests on 54 other crystals with direct gaps over 1.2 eV, it missed the refractive index measured below the gap by 3% on average."}, "notes": ["In a magnet one shift for all transitions is crude, and those within an ion's own shell, which colour many such crystals, are missing.", "The onsets share the error of HSE06's gap. In our tests on 44 magnetic insulators of 3d metals, HSE06 missed the measured gap, mostly an edge of absorption, by 0.7 eV on average, and was usually too wide.", "Coordinates of k are in the reciprocal axes of the conventional cell.", "The remaining notes are on the crystal's structure and ground state.", "Without a U, the gap in r²SCAN+rVV10 of a compound with moments on an open d shell can be several times too narrow.", "r²SCAN+rVV10 can choose the wrong magnetic order, or give one to a crystal that really has none."], "caution": "The crystal's structure or ground state is in some doubt; see the notes after the results.", "values": {"refractive_index_at_long_wavelengths": 1.77, "electronic_permittivity": 3.13, "refractive_index_at_589_nm": 1.82, "refractive_index_at_589_nm_by_polarisation": {"at 36° from a": 1.7, "at 33° from b": 1.81, "at 27° from c": 1.93}, "birefringence_at_long_wavelengths": 0.21, "birefringence_at_589_nm": 0.233, "abbe_number": 20, "onset_of_direct_absorption_at_1_per_μm_eV": 3.25, "onset_above_band_gap_eV": 0.25, "onset_of_direct_absorption_at_10_per_μm_eV": 4.14, "direct_absorption_at_589_nm_per_μm": 0, "efficiency_of_an_ideal_solar_cell_0.5_μm_thick_by_direct_absorption_percent": 2.6}, "structure": {"cell": {"a": 6.784, "b": 7.871, "c": 9.066, "alpha": 109.25, "beta": 111.58, "gamma": 98.94}, "sites": [["Co", "1a", 0, 0, 0], ["C", "2i", 0.1017, 0.309, 0.8837], ["C", "2i", 0.1167, 0.8031, 0.6885], ["C", "2i", 0.1918, 0.4889, 0.9004], ["C", "2i", 0.3128, 0.4071, 0.1769], ["C", "2i", 0.4089, 0.5869, 0.194], ["C", "2i", 0.4192, 0.2603, 0.6346], ["O", "2i", 0.3023, 0.9804, 0.1535], ["N", "2i", 0.0381, 0.8613, 0.783], ["N", "2i", 0.1597, 0.2698, 0.0236], ["N", "2i", 0.3431, 0.6269, 0.0541], ["H", "2i", -0.0206, 0.1964, 0.7589], ["H", "2i", 0.1398, 0.5222, 0.7877], ["H", "2i", 0.2868, 0.1821, 0.6507], ["H", "2i", 0.3407, 0.8643, 0.1074], ["H", "2i", 0.3579, 0.3741, 0.2896], ["H", "2i", 0.3453, 0.3176, 0.5409], ["H", "2i", 0.4426, 0.0816, 0.2404], ["H", "2i", 0.4937, 0.158, 0.5799], ["S", "2i", 0.2234, 0.7206, 0.5567]], "relaxed_in": "r²SCAN+rVV10", "starting_structure": "a measured one from the Crystallography Open Database"}, "ground_state": {"method": "r²SCAN+rVV10", "program": "dft", "energy_above_hull_meV_per_atom": 208, "magnetic_order": "ferromagnetic", "kind_of_order_is_decided_in_this_method": false}, "notes_on_the_results": {"notes": ["Every transition is moved up by 1.54 eV, which makes the least direct gap 3.12 eV, as in HSE06. The band gap in HSE06 is 3.00 eV, and without a phonon or the flip of a spin nothing is absorbed between the two.", "The transition across r²SCAN+rVV10's least direct gap, at a point near k = (0.22, −0.36, 0.53), is forbidden or nearly so: its Kane energy 2|p|²/m is under 0.01 eV. The first transition at that point whose mean Kane energy is 1 eV or more lies 2.62 eV higher.", "Some polarisation reaches 1 per μm at 3.12 eV, and at 3.93 eV all of them do, a spread of 0.82 eV. The first polarisation lies at 21° from b and the last at 48° from a, 69° apart. In between, the strongest absorption falls back to 0.30 per μm, at 3.22 eV.", "Up to 10 eV, the mean ε₂, smoothed by 0.1 eV, has 6 peaks, of which the lowest in energy and the most prominent are 0.53 at 3.4 eV, 2.6 at 5.8 eV, 6.1 at 7.5 eV and 2.5 at 8.7 eV.", "Sunlight (AM1.5G) offers 1.9 mA/cm² above the band gap of 3.00 eV, of which a film 500 nm thick on a mirror, with no reflection at its front, absorbs 1.1 by direct transitions. With only the radiative loss of a perfect absorber with that gap, a film's efficiency would be 2.6%.", "The remaining notes are on the crystal's structure and ground state.", "Its volume ends 7% smaller than in the measured structure from which it began. The calculation leaves out thermal and zero-point expansion.", "The magnetic order is undecided, since the lowest states are too close to rank with confidence.", "With one of its ions in another spin state, the crystal lies lower than in the state to which the values belong."]}, "run_times": {"this_property": ["HSE06 single point with band energies (39 atoms, 3×3×3 k-mesh, bands at 9 k-points, spin-polarised): 89 s on 16 vCPUs (AMD EPYC).", "r²SCAN+rVV10 single point with independent-particle optics (39 atoms, 96 k-points, 171 bands, k·p interpolation between the k-points, spin-polarised): 99 s on 16 vCPUs (AMD EPYC).", "r²SCAN+rVV10 single point with independent-particle optics (39 atoms, 96 k-points, 1 k-point for the optics, 57 empty bands, spin-polarised): 83 s on 16 vCPUs (AMD EPYC).", "Together these used 72 vCPU-minutes."]}}